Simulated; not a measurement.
{"formula": "Ag2AlBS4", "space_group": "I-4", "property": "point defect", "of": {"defect": "Be on B's site"}, "method": {"name": "r²SCAN supercell at one k-point, searched from several starting structures in PBEsol, corrected for its size, and set against HSE06's band edges", "program": "VASP 6.6.1, with our DFT code for the band edges and the permittivity, and pydefect 0.10.1 for the correction", "known_error": "Twenty-four acceptors' levels were 0.26 eV from measured ones on average, and mostly too deep; formation energies were 0.5 eV off for Schottky and Frenkel pairs, nearly all in halides, and a like calculation of neutral oxygen vacancies was 0.8 eV off."}, "notes": ["Charges from +1 to −1 were calculated, in a supercell of 48 atoms whose images lie 10.0 Å apart. There, at one mean-value k-point, away from Γ, VASP relaxed eight defect structures with PBEsol, and then, with r²SCAN, the best at each charge that the defect held. A relaxation stops, often at its first step in the second functional, once it is predicted to gain under 4 meV more in the first or 8 meV in the second, and that gain is counted. One that runs out of steps may have up to 50 meV left. The size correction (after Kumagai and Oba) uses a static permittivity of 8.0 to 8.7 by axis.", "The remaining notes are on the crystal's structure and ground state.", "r²SCAN puts Cu's and Ag's filled d levels too high, so such a compound's gap is typically 0.6 to 1.1 eV too narrow, and can close."], "caution": "Some of these results are doubtful; see the notes after them.", "structure": {"cell": {"a": 5.59, "c": 9.546}, "sites": [["Ag", "2a", 0, 0, 0], ["Ag", "2c", 0, 0.5, 0.25], ["Al", "2b", 0, 0, 0.5], ["B", "2d", 0, 0.5, 0.75], ["S", "8g", 0.1821, 0.2784, 0.6353]], "relaxed_in": "r²SCAN", "starting_structure": "a calculated one from the Alexandria database"}, "values": {"host_band_gap_eV": 3.23, "stable_charges": [0, -1], "transition_levels": [{"charges": "0/-1", "above_valence_band_eV": 0.18, "below_conduction_band_eV": 3.05, "kind": "shallow acceptor"}], "formation_energy_with_fermi_level_at_valence_band_top_eV": {"0": 1.12, "-1": 1.3}, "formation_energy_with_fermi_level_in_mid_gap_eV": -0.32, "growth_for_these_energies": {"favours_the_defect": "most", "chemical_potentials_from_elements_at_0_K_eV": {"Be": -2.26, "B": -1.01}, "in_equilibrium_with": ["the phases into which the crystal would decompose, in its place", "solid AgBS₂ (structure by analogy)", "solid BS₂", "solid BeS from the Materials Project", "solid Ag₃BS₃ (structure by analogy)"]}}, "ground_state": {"method": "r²SCAN", "program": "our DFT code", "energy_above_hull_meV_per_atom": 28, "magnetic_order": "none"}, "notes_on_the_results": {"notes": ["Aligned by the mean electrostatic potential, HSE06's valence-band top lies 0.53 eV below r²SCAN's, and its conduction-band bottom 0.16 eV above r²SCAN's, whose gap is 2.54 eV with the supercell's settings. Unless it is said below, a deep level stays put while those edges move, so its depth changes by that edge's shift.", "The level (0/−1) is shallow: no deeper state of its hole was found by a search that began in PBEsol, and a hydrogen-like model with a calculated band mass of 0.96 free-electron masses binds it by roughly 0.18 eV.", "At a charge of −1, it has 4 S at 2.09 Å, where B had 4 S at 1.94 Å.", "These energies put the crystal 28 meV per atom above its competing phases of other formulas, which is within the functional's error, so it is taken as level with them, which narrows the chemical potentials' range or fixes them.", "With the Fermi level less than 1.93 eV below the conduction-band bottom its energy is below zero, so it would form until it had pushed the Fermi level back.", "Only the nearest neighbours are listed, so longer bonds may be left out. HSE06 often makes so wide a gap too narrow, by a few tenths of an eV or, in the widest, by over 2 eV, so levels may lie further from one edge or both than is given, and one just inside the true gap may be missed. The edges' error also passes into the formation energies of charged states, and of those with a shallow or localised carrier."]}, "run_times": {"this_property": ["Our DFT code, r²SCAN single point (8 atoms, 4×4×4 k-mesh): 12 s on 4 vCPUs (AMD EPYC 7R43).", "Our DFT code, HSE06 single point with band energies (8 atoms, 4×4×4 k-mesh, bands at 1 k-point): 19 s on 16 vCPUs (Intel Xeon).", "Our DFT code, r²SCAN single point with band energies (8 atoms, 128 k-points, bands at 4 k-points): 8 s on 4 vCPUs (Intel Xeon Platinum 8488C).", "Our DFT code, r²SCAN DFPT Γ-point phonons, permittivity and Born charges with their ground state (8 atoms, 5×5×5 k-mesh, further k-points of its own for the field's response): 19 s on 16 vCPUs (AMD EPYC).", "pydefect, finite-size charge corrections, 7 runs: 2 to 3 s each on 4 vCPUs, summing to 18 s.", "Its runs, timed or not, include those on the perfect crystal, and any on an element, but not those behind its hull of competing phases."]}}